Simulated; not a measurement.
{"formula": "Tb3ONSe2", "space_group": "C2/m", "property": "point defect", "of": {"defect": "F on Se's site", "site": ["Se", "4i", 0.2141, 0, 0.1497]}, "method": {"name": "r²SCAN supercell at one k-point, searched from several starting structures in PBEsol, relaxed in VASP, given its energies by single points in our DFT code, corrected for its size, and set against HSE06's band edges", "program": "VASP 6.6.1 for the supercells' structures, with our DFT code for their energies, our DFT code for the band edges and the permittivity, and pydefect 0.10.1 for the correction", "known_error": "Twenty donors' levels were 0.15 eV from measured ones on average, but the seven deeper than 0.1 eV were 0.4 off and the worst 1.4; formation energies were 0.5 eV off for Schottky and Frenkel pairs, nearly all in halides, and a like calculation of neutral oxygen vacancies was 0.8 eV off. All those tests but the oxygen vacancies' had VASP's energies for the supercells, and not our DFT code's. The cells weren't relaxed again in our DFT code, which would usually change the energies only slightly."}, "notes": ["Charges from +1 to −1 were calculated, in a supercell of 56 atoms whose images lie 9.7 Å apart. There, at one mean-value k-point, away from Γ, VASP relaxed eleven defect structures with PBEsol, and then, with r²SCAN, the best at each charge that the defect held. A relaxation stops, often at its first step in the second functional, once it is predicted to gain under 4 meV more in the first or 8 meV in the second, and that gain is counted. One that runs out of steps may have up to 50 meV left. The size correction (after Kumagai and Oba) uses a static permittivity of 13.0 to 16.6 by axis. Of two sites it is on the one that is lowest at a charge of +1, by 0.17 eV in PBEsol. Its other charges were started only there, and on another site its levels may differ.", "Aligned by the mean electrostatic potential, HSE06's valence-band top lies 0.35 eV below r²SCAN's, and its conduction-band bottom 0.13 eV above r²SCAN's, whose gap is 2.45 eV with the supercell's settings. The 4f electrons of Tb are held in the core, so any band edge, level or trapping that they would bring is left out. Unless it is said below, a deep level stays put while those edges move, so its depth changes by that edge's shift.", "The remaining notes are on the crystal's structure and ground state.", "Tb is calculated as trivalent, with its 4f electrons held in the core, so their moment and levels are left out. Its PAW file is pslibrary's, regenerated with an added f projector that was set by agreement with VASP.", "Tb's filled 4f level can really lie above the anions' bands, and narrow the gap greatly.", "The gap in r²SCAN is usually too narrow, unless a real 4f level lies inside it."], "caution": "Some of these results are doubtful; see the notes after them.", "values": {"host_band_gap_eV": 2.94, "stable_charges": [1, 0], "further_charges_may_be_stable": true, "transition_levels": [{"charges": "+1/0", "above_valence_band_eV": null, "below_conduction_band_eV": null}], "formation_energy_with_fermi_level_at_valence_band_top_eV": {"+1": -1.31, "0": null}, "formation_energy_with_fermi_level_in_mid_gap_eV": 0.16, "growth_for_these_energies": {"favours_the_defect": "most", "chemical_potentials_from_elements_at_0_K_eV": {"F": -5.66, "Se": -3.03}, "in_equilibrium_with": ["solid Tb₄N₂Se₃ from the Materials Project", "solid Tb₂O₂Se from the Materials Project", "solid TbN from the Materials Project", "solid Tb₅Se₆ from Alexandria", "solid Tb₂OSeF₂ from the Materials Project"]}}, "structure": {"cell": {"a": 15.548, "b": 3.914, "c": 9.753, "beta": 98.17}, "sites": [["Tb", "4i", 0.0476, 0, 0.2586], ["Tb", "4i", 0.1943, 0, 0.675], ["Tb", "4i", 0.3926, 0, 0.0555], ["O", "4i", 0.4627, 0, 0.8623], ["N", "4i", 0.0952, 0, 0.811], ["Se", "4i", 0.2141, 0, 0.1497], ["Se", "4i", 0.3702, 0, 0.5289]], "relaxed_in": "r²SCAN", "starting_structure": "a calculated one from the Materials Project"}, "ground_state": {"method": "r²SCAN", "program": "our DFT code", "energy_above_hull_meV_per_atom": 2, "magnetic_order_without_4f_moments": "none"}, "notes_on_the_results": {"notes": ["The formation energies and levels are from single points in our DFT code with r²SCAN, at the same k-point, on the structures that VASP relaxed: the perfect cell's and the defect's at a charge of +1. The elements' energies are our DFT code's too, as the chemical potentials are. The structures, the spins, the orbitals that decide which states count, the trapped electron's binding and the band masses are VASP's. So are r²SCAN's own gap and band edges above. Our DFT code holds the 4f electrons of Tb in the core too, with an f projector that was set by agreement with VASP.", "The level (+1/0) isn't settled: at a charge of 0, the search for a trapped electron found only one that has at most a quarter of its orbital on any one atom, and whose depth this method can't give. It isn't known whether the defect can turn negative.", "At a charge of +1, it has 3 Tb at 2.30 to 2.70 Å, where Se had 6 Tb at 2.84 to 3.10 Å and 2 O at 3.36 Å (of which 3 Tb are now 3.51 to 3.86 Å away and 2 O are now 3.85 Å away), and lies 0.8 Å off the site.", "The competing phases have Tb only as trivalent, so a real phase with another valence could raise the defect's least cost. These energies put the crystal 2 meV per atom above its competing phases of other formulas, which is within the functional's error, so it is taken as level with them, which narrows the chemical potentials' range or fixes them.", "At a charge of −1 the extra electrons spread widely from each of the search's usual starting structures that settled in PBEsol, whose conduction band lies too low. So four distorted starting structures were relaxed again at a k-point where that band lies 0.32 eV higher. None gave a settled structure with those electrons localised in the gap. A DX centre isn't ruled out.", "These further numbers aren't settled. At a charge of 0 the search for a trapped electron found one that is bound by 0.05 eV, but only 19% of it lies on its leading atom. The distortion that traps the electron costs 0.77 eV, so that its light would peak at 2.12 eV.", "These numbers aren't settled, and are only for information. With the Fermi level at the valence-band top, the formation energy came out at 1.56 eV or less at a charge of 0. A bound isn't a run's energy, but that of the next charge with a weakly bound carrier added.", "F₂, N₂ and O₂ are taken as no richer than at 1000 K and 1 bar, and all else is at 0 K. With the Fermi level less than 1.31 eV above the valence-band top its energy is below zero, so it would form until it had pushed the Fermi level back.", "Only the nearest neighbours are listed, so longer bonds may be left out. HSE06 often makes so wide a gap too narrow, by a few tenths of an eV or, in the widest, by over 2 eV, so levels may lie further from one edge or both than is given, and one just inside the true gap may be missed. The edges' error also passes into the formation energies of charged states, and of those with a shallow or localised carrier."]}, "run_times": {"this_property": ["Our DFT code, r²SCAN single point (14 atoms, 36 k-points): 11 s on 4 vCPUs (AMD EPYC).", "Our DFT code, HSE06 single point with band energies (14 atoms, 36 k-points, bands at 2 k-points): 2.6 min on 16 vCPUs (AMD EPYC).", "Our DFT code, r²SCAN single point with band energies (14 atoms, 81 k-points, bands at 4 k-points): 24 s on 4 vCPUs (AMD EPYC).", "Our DFT code, r²SCAN DFPT Γ-point phonons, permittivity and Born charges with their ground state (14 atoms, 60 k-points, 768-point k-mesh for the field's response in a reduced basis): 24 min on 16 vCPUs (AMD EPYC).", "pydefect, finite-size charge corrections, 13 runs: 2 to 3 s each on 4 vCPUs (Intel Xeon), summing to 30 s.", "Our DFT code, r²SCAN single point, 2 runs (56 atoms, 1 k-point): 14 s and 22 s (charged cell) on 16 vCPUs (Intel Xeon).", "Its runs, timed or not, include those on the perfect crystal, and any on an element, but not those behind its hull of competing phases."]}}